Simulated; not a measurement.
{"formula": "Sr3V(BO3)3", "space_group": "R-3", "property": "phonon spectrum", "method": {"name": "harmonic phonons by finite displacements in r²SCAN+U", "program": "The DFT code for the forces and phonopy 4.13 for the interpolation, with our own scripts for the force constants and sums", "known_error": "Our tests against measurement had no spectrum whose electrons changed their state."}, "notes": ["Wavevectors q are in the reciprocal axes of the conventional cell. After ≡ comes the shortest equivalent one.", "The remaining notes are on the crystal's structure and ground state.", "In our tests on oxides, the gap in r²SCAN with a U missed measured ones by 0.5 eV on average, and was about as often too wide as too narrow.", "r²SCAN+U can choose the wrong magnetic order, or give one to a crystal that really has none."], "caution": "Some of these results are doubtful; see the notes after them.", "structure": {"cell": {"a": 12.002, "c": 9.068}, "sites": [["Sr", "18f", 0.0397, 0.4721, 0.306], ["V", "3a", 0, 0, 0], ["V", "3b", 0, 0, 0.5], ["B", "18f", 0.0551, 0.1875, 0.2319], ["O", "18f", 0.0099, 0.2652, 0.1838], ["O", "18f", 0.0276, 0.8796, 0.1383], ["O", "18f", 0.0486, 0.159, 0.3809]], "relaxed_in": "r²SCAN+U (U = 1 eV on V)", "starting_structure": "a guess, made by putting other elements into another crystal's structure, and relaxing or resizing it with learned potentials"}, "values": {"has_imaginary_modes": null, "highest_frequency_cm-1": null, "mean_frequency_cm-1": null, "zero_point_energy_meV_per_atom": null, "vibrational_entropy_J_per_K_mol_atoms": null, "isochoric_heat_capacity_J_per_K_mol_atoms": null}, "ground_state": {"method": "r²SCAN+U", "program": "dft", "energy_above_hull_meV_per_atom": 0, "magnetic_order": "ferromagnetic", "kind_of_order_is_decided_in_this_method": false}, "notes_on_the_results": {"notes": ["Those differ slightly, which adds to the error of any difference between the runs, and can by itself fail a check.", "The spectrum isn't settled, since shifts of the atoms by about 0.003 Å changed the energy or the moments by more than harmonic forces allow.", "So the following numbers, which the forces give all the same, don't count as values. They may be far off, and show neither that the crystal is stable nor that it would distort. They were found by frozen waves at 4 distinct wavevectors, interpolated by phonopy from a superlattice that is at least 15 Å across. The lowest mode is 364i cm⁻¹ at q = (1/2, 0, 1/2).", "At Γ the optical modes are at 324i (×2), 104, 109, 111 (×2), 123, 123 (×2), 137 (×2), 147, 149 (×2), 158, 163, 165, 168 (×2), 178 (×2), 188, 195 (×2), 201 (×2), 211, 230 (×2), 232 (×2), 233, 247 (×2), 256, 257, 269 (×2), 270 (×2), 284, 291 (×2), 299, 307 (×2), 326, 352 (×2), 355, 360, 385, 403 (×2), 411 (×2), 447, 580 (×2), 580 (×2), 587, 588, 612, 617, 620 (×2), 628 (×2), 743 (×2), 748, 759 (×2), 761, 922 (×2), 931, 936 (×2), 942, 1092 (×2), 1190, 1213 (×2), 1268 (×2), 1285 (×2), 1299, 1300 and 1311 cm⁻¹. That is without the field of a longitudinal wave, with which the highest is 1340 cm⁻¹. The whole spectrum's top is 1372 cm⁻¹.", "On the zone's boundary, where a wave doubles the cell, the lowest mode at each point is 364i cm⁻¹ at q = (1/2, 0, 1/2), 341i cm⁻¹ at q = (0, 1/2, 1) ≡ (1/2, 1/2, 0) and 273i cm⁻¹ at q = (0, 0, 3/2) ≡ (0, 1, 1/2).", "With every imaginary mode, which is 3.9% of all, taken as a real one of the same size, the sums over the zone give a mean frequency of 482 cm⁻¹, a zero-point energy of 89.7 meV per atom, and at 298 K an entropy of 18.0 and a heat capacity of 16.7 J/(K·mol of atoms). The lowest gap in the spectrum runs from 463 to 530 cm⁻¹.", "The remaining notes are on the crystal's structure and ground state.", "The magnetic order is undecided, since the lowest states are too close to rank with confidence."]}, "run_times": {"this_property": ["r²SCAN+U single point, 149 runs (spin-polarised): from 35 s (32 atoms, 4×4×4 k-mesh) to 24 min (64 atoms, 32 k-points) on 16 vCPUs, summing to 25 h.", "r²SCAN+U single point, with its SCF unconverged, 2 runs (64 atoms, 32 k-points, spin-polarised): 42 to 65 min each on 16 vCPUs (Intel Xeon).", "r²SCAN+U single point (64 atoms, 32 k-points, spin-polarised): 43 min on 32 vCPUs (Intel Xeon).", "PBEsol+U single point (32 atoms, 3×3×3 k-mesh, spin-polarised): 39 s on 4 vCPUs (Intel Xeon).", "PBEsol+U search for the lowest filling of the orbitals (32 atoms, 2×2×2 k-mesh, spin-polarised, light settings): 2.9 min on 4 vCPUs (Intel Xeon).", "PBEsol+U single point (32 atoms, 3×3×3 k-mesh, spin-polarised): 19 s on 4 vCPUs (Intel Xeon).", "PBEsol+U single point (32 atoms, 100 k-points, spin-polarised): 22 s on 16 vCPUs (Intel Xeon).", "PBEsol+U relaxation (32 atoms, 3×3×3 k-mesh, spin-polarised, 6 steps): 11 s on 16 vCPUs (Intel Xeon).", "PBEsol+U single point with band energies, 2 runs (32 atoms, 100 k-points, spin-polarised): 37 s (bands at 38 k-points) and 38 s (bands at 52 k-points) on 16 vCPUs (Intel Xeon).", "PBEsol+U DFPT permittivity and Born charges with their ground state (32 atoms, 54 k-points, further k-points of its own for the field's response, spin-polarised): 3.7 min on 16 vCPUs (Intel Xeon).", "phonopy, phonon spectrum and thermal properties from given force constants (32 atoms): 8 s on 4 vCPUs (AMD EPYC).", "Together these used 448 vCPU-hours."]}}